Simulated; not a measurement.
{"formula": "YbIn3", "space_group": "Pm-3m", "property": "sound speeds, the Debye temperature, and rough estimates of the thermal conductivity", "method": {"name": "Christoffel's equation for sound, starting from the crystal as relaxed in revPBE", "program": "dft", "run_in": "revPBE", "by_quantity": ["Debye temperature, longitudinal speed of sound, transverse speed of sound: revPBE, from the elastic constants"], "in_general": "The elastic constants, from strained cells in the ground state's own method, give the speeds and the Debye temperature. Cahill's model gives the conductivity of a glass, and Slack's formula a rough one for the crystal, with no scattering calculated and the anharmonicity guessed from Poisson's ratio. In our test on 51 measured crystals, with r²SCAN's elastic constants, Slack's was typically off by a factor of 2.6, either way. The ground state's own program gives the stresses. Our own scripts fit the elastic constants to them, and apply the published formulas."}, "structure": {"cell": {"a": 4.723}, "sites": [["Yb", "1a", 0, 0, 0], ["In", "3c", 0, 0.5, 0.5]], "relaxed_in": "revPBE", "starting_structure": "a measured one from the Crystallography Open Database"}, "values": {"longitudinal_sound_speed_of_a_polycrystal_in_km/s": 2.9, "shear_sound_speed_of_a_polycrystal_in_km/s": 1.69, "Debye_mean_of_the_sound_speeds_in_km/s": 1.87, "highest_sound_speed_in_any_direction_in_km/s": 3.0, "lowest_sound_speed_in_any_direction_in_km/s": 1.51, "acoustic_impedance_of_a_polycrystal_in_MRayl": 23.6, "Debye_temperature_from_the_elastic_constants_in_K": 187, "least_lattice_thermal_conductivity_at_300_K_by_Cahill's_model_in_W/(m_K)": 0.38, "lattice_thermal_conductivity_at_300_K_by_Slack's_formula_in_W/(m_K)": null}, "notes_on_the_results": {"notes": ["Sound, from the elastic constants by the DFT code's revPBE: in a polycrystal 2.90 km/s lengthwise and 1.69 in shear, from a bulk modulus of 37.5 GPa, a shear modulus of 23.2 GPa and a density of 8.16 g/cm³. Its acoustic impedance is 23.6 MRayl.", "The three waves' speeds in km/s are 2.77, 1.81 and 1.81 along a. Over all directions they range from 1.51 to 3.00.", "Debye temperature: 187 K, from a mean speed of 1.87 km/s, which is over the single crystal's directions and weights the slowest waves most.", "Cahill's model gives 0.38 W/(m K) at 300 K for the conductivity that its lattice would have as a glass, which is roughly the least that it could have.", "In revPBE it is a metal, whose electrons carry and scatter heat, so Slack's estimate is left out."]}, "run_times": {"this_calculation": ["revPBE relaxation in a fixed cell for the elastic constants, 2 runs (4 atoms, 16×16×16 k-mesh, 1 step): 10 s each on 16 vCPUs (AMD EPYC)."]}}